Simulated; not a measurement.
{"material": "amorphous Ga₀.₆Al₀.₄O₁.₅ on monolayer MoS₂", "family": "amorphous insulators on monolayer channels", "design": {"channel": "MoS2", "host": "Ga", "guest": "Al", "share": 0.4, "nitrogen": 0}, "what": "one periodic stack of amorphous Ga₀.₆Al₀.₄O₁.₅ and monolayer MoS₂, with two interfaces", "formula": "Al22Ga32Mo12H8O85S24", "method": "A stack is periodic, with one perfect trigonal prismatic sheet of 12 formula units between the two faces of a film of the insulator. The film was melted and quenched alone by the learned potential PET-MAD, with every mass set to 25 u, and four hydrogens on each face, which extra anions balance (two H₂O in an oxide). Restraints kept it within 21 Å, the anions apart, and each hydrogen on an anion near its face. That potential, with D3's dispersion, laid the sheet on the film and set the stack's height. Then r²SCAN+rVV10 relaxed its atoms for up to about eight steps at Γ, and r²SCAN at one other k-point lined up the sheet and the film's middle by the potentials at their atoms. The insulator's edges are medians over 6 cells of the glass alone, which PET-MAD quenched and r²SCAN relaxed. They are from PBE0 with 1/ε∞ of exact exchange, in one snapshot of PET-MAD's zero-point and 300 K vibrations. The sheet is cut from the 2H crystal, as r²SCAN+rVV10 relaxes that. Its edges are the free sheet's in HSE06, each moved as spin–orbit coupling moves r²SCAN's. The code is our DFT code, but for the crystal, the spin–orbit shifts and the glass's ε∞, which are VASP's.", "check_against_measurements": {"summary": "This method failed its check, against 20 barriers for holes by photoemission on MoS₂ and WS₂ of one or more layers. A change of insulator was 1.31 eV off (root mean square), where 0.5 was allowed and predicting no change gives 1.28. The values were 1.0 eV off, and the worst, one each of TiO₂ and ZnO, 2.5 eV. Three changes of channel on silica were 0.95 eV off, against 0.57. Six conduction edges by internal photoemission were from 0.4 eV too low to 1.4 eV too high. These figures are from before hydrogen was tethered to the anions in the melt. The channel's gap, which the barrier for electrons subtracts, is unchecked, as are the density, the permittivity and the bonds.", "properties": {}}, "caveats": ["The barriers rest on the dipoles of the film's faces, which the potential and the assumed amount of hydrogen set, and the standard errors leave that out. The potential feels no long-range field, and nothing keeps a film unpolarised. So a stack's barriers are for the film's middle, between faces whose own can differ by 2 eV. An insulator that is grown on a sheet may meet it quite differently, and its screening of the sheet's gap isn't included.", "A stack has a gap if r²SCAN gives it over 0.3 eV at its one k-point. The others are averaged in, and the mean is unsound if they are the majority.", "By our own rule, a cell is partly crystallised if its cations' strongest Bragg peak is over half a perfect crystal's. Glassy ones have 0.15 to 0.4 of it, and some lie between.", "The hybrid's gaps of these glasses can miss those of real films by about 2 eV either way. Silica's is 9.9 eV against a measured 8.9 (Afanas'ev and Stesmans, 2000).", "The quick quench leaves defects in some films, such as molecules of water, or silicon with under four anions."], "this_stack": {"electron_barrier_ev": 0.372, "hole_barrier_ev": 2.924, "r2scan_gap_at_one_k_point_ev": 2.125}, "mean_of_all_stacks": {"electron_barrier_ev": 0.703, "hole_barrier_ev": 2.592, "percent_with_a_gap": 100.0}, "partly_crystallised": false, "strongest_bragg_peak_of_the_cations": 0.178, "closest_pair_across_without_hydrogen": {"atoms": "S–O", "angstrom": 2.98}, "hydrogens_on_no_anion": 0, "oxygens_with_two_or_more_hydrogens": 0, "quench_ps": 15.0, "structure_from_learned_potential": {"lattice_angstrom": [[11.0, 0.0, 0.0], [-5.5, 9.526, 0.0], [0.0, 0.0, 25.572]], "sites_fractional": [["Mo", 0.143, 0.6552, 0.0575], ["S", 0.8115, 0.3233, 0.9981], ["S", 0.8106, 0.3243, 0.1199], ["Mo", 0.3106, 0.9895, 0.0585], ["S", 0.9766, 0.656, 0.9971], ["S", 0.9781, 0.6565, 0.1189], ["Mo", 0.1438, 0.1569, 0.0593], ["S", 0.8113, 0.8243, 0.9978], ["S", 0.8111, 0.8215, 0.1191], ["Mo", 0.3104, 0.4895, 0.0586], ["S", 0.9752, 0.1571, 0.9997], ["S", 0.9771, 0.157, 0.1205], ["Mo", 0.4764, 0.8226, 0.0582], ["S", 0.1432, 0.4877, 0.9976], ["S", 0.1449, 0.4914, 0.1194], ["Mo", 0.4774, 0.3241, 0.0585], ["S", 0.1438, 0.9898, 0.9983], ["S", 0.1437, 0.9889, 0.1194], ["Mo", 0.6446, 0.6562, 0.0581], ["S", 0.3104, 0.3231, 0.9982], ["S", 0.3112, 0.3245, 0.1199], ["Mo", 0.8103, 0.9894, 0.0596], ["S", 0.477, 0.6559, 0.9975], ["S", 0.4778, 0.657, 0.1191], ["Mo", 0.6443, 0.1576, 0.0589], ["S", 0.3105, 0.8233, 0.997], ["S", 0.3084, 0.8207, 0.1183], ["Mo", 0.8112, 0.49, 0.0584], ["S", 0.4779, 0.1575, 0.9979], ["S", 0.4769, 0.1577, 0.1191], ["Mo", 0.977, 0.8219, 0.0583], ["S", 0.6446, 0.4894, 0.9976], ["S", 0.6446, 0.4905, 0.1191], ["Mo", 0.9772, 0.3238, 0.0595], ["S", 0.6448, 0.991, 0.9982], ["S", 0.6421, 0.9896, 0.1196], ["Ga", 0.2887, 0.107, 0.807], ["O", 0.933, 0.5122, 0.5401], ["O", 0.4258, 0.9613, 0.2153], ["O", 0.6663, 0.1163, 0.7511], ["O", 0.7136, 0.5562, 0.4936], ["O", 0.6197, 0.7794, 0.4919], ["Ga", 0.6238, 0.5538, 0.6454], ["O", 0.6034, 0.9593, 0.3885], ["O", 0.6921, 0.0937, 0.2767], ["Al", 0.3667, 0.5078, 0.6945], ["O", 0.1117, 0.512, 0.4159], ["O", 0.1641, 0.1991, 0.4968], ["O", 0.6488, 0.4118, 0.6092], ["O", 0.1499, 0.7897, 0.7161], ["Al", 0.3433, 0.2982, 0.5218], ["O", 0.4999, 0.89, 0.6757], ["O", 0.2997, 0.2081, 0.5832], ["Ga", 0.0656, 0.7085, 0.5391], ["O", 0.4566, 0.4126, 0.6787], ["Ga", 0.5948, 0.6152, 0.5232], ["Ga", 0.1686, 0.1733, 0.4222], ["O", 0.326, 0.1697, 0.3907], ["Al", 0.4702, 0.3806, 0.8432], ["Ga", 0.4972, 0.2649, 0.4219], ["Al", 0.9301, 0.4177, 0.4002], ["O", 0.0701, 0.7179, 0.4647], ["Al", 0.825, 0.8311, 0.7092], ["Al", 0.0399, 0.1834, 0.8469], ["O", 0.1728, 0.6831, 0.5931], ["O", 0.1118, 0.9403, 0.3257], ["O", 0.4186, 0.0298, 0.322], ["O", 0.6942, 0.3837, 0.722], ["Al", 0.253, 0.4893, 0.7952], ["Ga", 0.688, 0.8471, 0.416], ["O", 0.5774, 0.9888, 0.5047], ["Ga", 0.4841, 0.0213, 0.7193], ["Ga", 0.8503, 0.0886, 0.6372], ["O", 0.8497, 0.9949, 0.3416], ["Ga", 0.2232, 0.3164, 0.3003], ["O", 0.4195, 0.4758, 0.5352], ["O", 0.1116, 0.1571, 0.9034], ["O", 0.8985, 0.7771, 0.8681], ["O", 0.4038, 0.6084, 0.7543], ["O", 0.4503, 0.2382, 0.4933], ["O", 0.7041, 0.2738, 0.5431], ["Al", 0.1522, 0.9065, 0.4604], ["O", 0.256, 0.4507, 0.6353], ["O", 0.3688, 0.4703, 0.8452], ["Ga", 0.7416, 0.1345, 0.4188], ["Ga", 0.0962, 0.1952, 0.736], ["O", 0.114, 0.238, 0.3677], ["O", 0.8061, 0.7671, 0.4058], ["Ga", 0.216, 0.2618, 0.6325], ["O", 0.1882, 0.1442, 0.6886], ["Al", 0.0027, 0.4587, 0.8186], ["O", 0.065, 0.9788, 0.4276], ["Ga", 0.9989, 0.8304, 0.8043], ["Ga", 0.5013, 0.2955, 0.7167], ["O", 0.3116, 0.7465, 0.3637], ["Al", 0.2172, 0.4862, 0.4638], ["Ga", 0.7285, 0.8978, 0.2841], ["O", 0.9163, 0.4856, 0.8697], ["O", 0.2978, 0.904, 0.4317], ["O", 0.2157, 0.3846, 0.7363], ["Ga", 0.4607, 0.8009, 0.5075], ["O", 0.8804, 0.1644, 0.5357], ["Ga", 0.4322, 0.9454, 0.3829], ["O", 0.8716, 0.5318, 0.3876], ["O", 0.185, 0.8998, 0.821], ["O", 0.7908, 0.9451, 0.2182], ["O", 0.6327, 0.4955, 0.8653], ["O", 0.6915, 0.9513, 0.5926], ["Al", 0.0857, 0.724, 0.6458], ["O", 0.7061, 0.863, 0.7474], ["Al", 0.0174, 0.1247, 0.5395], ["O", 0.5092, 0.1649, 0.6715], ["O", 0.1334, 0.138, 0.7996], ["O", 0.3606, 0.2058, 0.8724], ["Al", 0.5496, 0.1401, 0.5087], ["O", 0.9639, 0.7411, 0.591], ["Al", 0.5095, 0.9804, 0.2735], ["Ga", 0.514, 0.7872, 0.7337], ["Ga", 0.752, 0.4679, 0.5487], ["O", 0.0582, 0.2818, 0.2721], ["O", 0.4741, 0.0892, 0.5741], ["Ga", 0.9158, 0.3418, 0.5229], ["O", 0.865, 0.0711, 0.8326], ["Ga", 0.7899, 0.2813, 0.7142], ["O", 0.1881, 0.9246, 0.6388], ["O", 0.5265, 0.8244, 0.2889], ["O", 0.4376, 0.2964, 0.7827], ["O", 0.7709, 0.2129, 0.6448], ["Al", 0.4198, 0.6911, 0.3341], ["Ga", 0.9469, 0.8893, 0.3567], ["O", 0.0893, 0.3583, 0.8309], ["Ga", 0.9521, 0.1882, 0.3278], ["O", 0.861, 0.3092, 0.4549], ["Al", 0.1716, 0.9692, 0.7037], ["O", 0.6885, 0.6768, 0.5865], ["O", 0.8956, 0.9417, 0.5383], ["O", 0.8492, 0.2578, 0.3609], ["O", 0.8648, 0.9149, 0.6487], ["O", 0.9138, 0.137, 0.7142], ["O", 0.3537, 0.5045, 0.3241], ["Al", 0.8643, 0.8249, 0.5906], ["Al", 0.2047, 0.7049, 0.4233], ["O", 0.4279, 0.874, 0.7715], ["O", 0.3104, 0.4079, 0.4375], ["O", 0.8021, 0.0185, 0.451], ["O", 0.3154, 0.225, 0.2867], ["Ga", 0.2892, 0.031, 0.5841], ["O", 0.7608, 0.6533, 0.6956], ["O", 0.8964, 0.6419, 0.7876], ["O", 0.1876, 0.9246, 0.528], ["Ga", 0.8141, 0.5645, 0.8541], ["Al", 0.6215, 0.2249, 0.6134], ["Ga", 0.4426, 0.4955, 0.3859], ["O", 0.332, 0.0535, 0.7425], ["Ga", 0.7831, 0.0496, 0.7713], ["O", 0.5316, 0.6897, 0.3851], ["Al", 0.5423, 0.8126, 0.6235], ["Al", 0.2815, 0.0831, 0.3256], ["O", 0.0353, 0.1746, 0.6067], ["O", 0.4218, 0.7191, 0.5727], ["O", 0.5807, 0.1601, 0.4347], ["O", 0.7922, 0.7668, 0.3002], ["O", 0.3128, 0.6752, 0.4704], ["Ga", 0.7655, 0.5864, 0.4199], ["O", 0.5204, 0.6696, 0.6644], ["O", 0.1326, 0.4369, 0.5263], ["O", 0.9556, 0.5607, 0.6665], ["O", 0.9944, 0.9079, 0.7396], ["Ga", 0.2387, 0.5576, 0.582], ["O", 0.923, 0.4058, 0.7578], ["Ga", 0.2347, 0.7834, 0.7783], ["O", 0.1795, 0.6061, 0.8044], ["O", 0.5774, 0.4467, 0.3982], ["Ga", 0.859, 0.5562, 0.7229], ["Al", 0.7461, 0.9818, 0.5208], ["H", 0.3599, 0.9937, 0.2121], ["H", 0.8302, 0.7494, 0.2689], ["H", 0.7253, 0.1727, 0.3003], ["H", 0.8063, 0.0379, 0.2115], ["H", 0.4016, 0.5404, 0.8724], ["H", 0.2759, 0.1881, 0.8929], ["H", 0.0594, 0.069, 0.9213], ["H", 0.8272, 0.8029, 0.873]]}, "structure_after_r2scan": {"lattice_angstrom": [[11.0, 0.0, 0.0], [-5.5, 9.526, 0.0], [0.0, 0.0, 25.572]], "sites_fractional": [["Mo", 0.105, 0.6269, 0.0591], ["S", 0.7716, 0.2937, 0.9989], ["S", 0.7724, 0.2944, 0.1213], ["Mo", 0.2722, 0.9604, 0.06], ["S", 0.9377, 0.627, 0.9983], ["S", 0.9392, 0.6273, 0.1206], ["Mo", 0.1061, 0.1277, 0.0605], ["S", 0.772, 0.7938, 0.9985], ["S", 0.7719, 0.7926, 0.1207], ["Mo", 0.272, 0.4611, 0.0605], ["S", 0.9373, 0.1271, 1.0], ["S", 0.9387, 0.128, 0.1209], ["Mo", 0.4387, 0.7943, 0.06], ["S", 0.1058, 0.46, 0.9985], ["S", 0.105, 0.4616, 0.1211], ["Mo", 0.4395, 0.2943, 0.0607], ["S", 0.1061, 0.9609, 0.9991], ["S", 0.1051, 0.9601, 0.1212], ["Mo", 0.6055, 0.6268, 0.0597], ["S", 0.2746, 0.2959, 0.0002], ["S", 0.2723, 0.2944, 0.1218], ["Mo", 0.7714, 0.9596, 0.0602], ["S", 0.4381, 0.6269, 0.9989], ["S", 0.4395, 0.6281, 0.1212], ["Mo", 0.6057, 0.127, 0.0604], ["S", 0.2726, 0.7946, 0.9985], ["S", 0.2703, 0.7919, 0.1203], ["Mo", 0.7719, 0.4605, 0.0598], ["S", 0.4394, 0.1277, 0.9993], ["S", 0.439, 0.1272, 0.1213], ["Mo", 0.9387, 0.7938, 0.0597], ["S", 0.6047, 0.4595, 0.9989], ["S", 0.6064, 0.4615, 0.1213], ["Mo", 0.9388, 0.2949, 0.06], ["S", 0.6054, 0.9608, 0.999], ["S", 0.6056, 0.96, 0.1213], ["Ga", 0.2978, 0.1163, 0.8069], ["O", 0.9427, 0.5219, 0.5391], ["O", 0.4202, 0.9404, 0.2174], ["O", 0.6745, 0.124, 0.7497], ["O", 0.7217, 0.5625, 0.4925], ["O", 0.6307, 0.7886, 0.4915], ["Ga", 0.6331, 0.5615, 0.6453], ["O", 0.614, 0.9672, 0.3888], ["O", 0.701, 0.1083, 0.2724], ["Al", 0.3766, 0.5151, 0.6937], ["O", 0.1238, 0.5199, 0.415], ["O", 0.1738, 0.2073, 0.4965], ["O", 0.6582, 0.42, 0.6088], ["O", 0.1623, 0.799, 0.7152], ["Al", 0.3532, 0.3065, 0.5213], ["O", 0.5085, 0.8957, 0.6752], ["O", 0.3095, 0.2172, 0.5827], ["Ga", 0.0768, 0.7172, 0.5385], ["O", 0.4641, 0.4179, 0.6778], ["Ga", 0.6049, 0.6238, 0.5225], ["Ga", 0.1787, 0.1811, 0.4216], ["O", 0.3363, 0.1767, 0.3903], ["Al", 0.4775, 0.3898, 0.8431], ["Ga", 0.5075, 0.2727, 0.4215], ["Al", 0.9419, 0.4249, 0.3995], ["O", 0.0833, 0.7266, 0.4638], ["Al", 0.8347, 0.8386, 0.7089], ["Al", 0.0459, 0.1902, 0.8459], ["O", 0.1826, 0.6906, 0.5927], ["O", 0.1242, 0.9455, 0.3263], ["O", 0.4311, 0.0385, 0.321], ["O", 0.7021, 0.3913, 0.7212], ["Al", 0.2616, 0.4966, 0.7938], ["Ga", 0.7, 0.8566, 0.415], ["O", 0.5885, 0.9983, 0.5047], ["Ga", 0.4924, 0.0282, 0.7183], ["Ga", 0.8604, 0.0968, 0.6366], ["O", 0.8566, 0.9945, 0.3414], ["Ga", 0.2288, 0.3214, 0.3006], ["O", 0.4288, 0.4846, 0.5338], ["O", 0.1184, 0.1621, 0.9011], ["O", 0.909, 0.7793, 0.8676], ["O", 0.4136, 0.6148, 0.7534], ["O", 0.4595, 0.2461, 0.4927], ["O", 0.715, 0.2832, 0.5427], ["Al", 0.1663, 0.9151, 0.4598], ["O", 0.266, 0.46, 0.6345], ["O", 0.3712, 0.475, 0.8451], ["Ga", 0.7523, 0.1433, 0.4185], ["Ga", 0.1044, 0.202, 0.7355], ["O", 0.1184, 0.2392, 0.3667], ["O", 0.8167, 0.7741, 0.4061], ["Ga", 0.2269, 0.2709, 0.6326], ["O", 0.1958, 0.1506, 0.688], ["Al", 0.0111, 0.4664, 0.8173], ["O", 0.0765, 0.9857, 0.4276], ["Ga", 0.0082, 0.8401, 0.8047], ["Ga", 0.5087, 0.3016, 0.7166], ["O", 0.3231, 0.7539, 0.3626], ["Al", 0.2283, 0.4936, 0.4632], ["Ga", 0.7403, 0.8893, 0.2839], ["O", 0.924, 0.491, 0.8685], ["O", 0.3115, 0.9118, 0.4312], ["O", 0.2245, 0.3913, 0.7349], ["Ga", 0.4719, 0.8102, 0.5066], ["O", 0.8906, 0.1729, 0.5353], ["Ga", 0.4433, 0.9523, 0.3813], ["O", 0.8822, 0.5388, 0.3873], ["O", 0.1952, 0.9093, 0.8197], ["O", 0.8079, 0.9532, 0.2203], ["O", 0.6417, 0.4997, 0.8641], ["O", 0.7015, 0.9588, 0.5922], ["Al", 0.0962, 0.7331, 0.6452], ["O", 0.7151, 0.8712, 0.7461], ["Al", 0.0277, 0.1336, 0.5394], ["O", 0.5186, 0.1727, 0.6706], ["O", 0.1402, 0.1441, 0.7991], ["O", 0.3676, 0.2143, 0.8719], ["Al", 0.5608, 0.1493, 0.5083], ["O", 0.9761, 0.7517, 0.5903], ["Al", 0.5215, 0.9861, 0.2723], ["Ga", 0.5226, 0.7945, 0.7339], ["Ga", 0.7618, 0.4769, 0.5483], ["O", 0.0635, 0.285, 0.2717], ["O", 0.4846, 0.0991, 0.5735], ["Ga", 0.9256, 0.3506, 0.5228], ["O", 0.8713, 0.08, 0.8315], ["Ga", 0.7983, 0.2893, 0.7132], ["O", 0.1989, 0.9341, 0.6384], ["O", 0.5438, 0.833, 0.2896], ["O", 0.4448, 0.3066, 0.7822], ["O", 0.7801, 0.2208, 0.6439], ["Al", 0.431, 0.6978, 0.3333], ["Ga", 0.961, 0.8965, 0.3582], ["O", 0.0961, 0.3649, 0.8287], ["Ga", 0.9543, 0.1886, 0.3265], ["O", 0.8737, 0.3181, 0.4546], ["Al", 0.182, 0.9778, 0.7035], ["O", 0.6998, 0.6833, 0.5854], ["O", 0.9062, 0.9507, 0.5382], ["O", 0.8602, 0.2647, 0.3608], ["O", 0.8744, 0.922, 0.6483], ["O", 0.9222, 0.1454, 0.7133], ["O", 0.3623, 0.5109, 0.3235], ["Al", 0.8743, 0.8329, 0.5901], ["Al", 0.2169, 0.7125, 0.4226], ["O", 0.4359, 0.8816, 0.7707], ["O", 0.3194, 0.4136, 0.4362], ["O", 0.8134, 0.0273, 0.4506], ["O", 0.3233, 0.2322, 0.2869], ["Ga", 0.2997, 0.0403, 0.5838], ["O", 0.7698, 0.6608, 0.6955], ["O", 0.908, 0.6514, 0.7875], ["O", 0.2006, 0.933, 0.5274], ["Ga", 0.8232, 0.5722, 0.8542], ["Al", 0.6315, 0.2339, 0.6129], ["Ga", 0.4527, 0.5021, 0.3849], ["O", 0.3429, 0.0647, 0.7419], ["Ga", 0.7905, 0.057, 0.7702], ["O", 0.5426, 0.6965, 0.3845], ["Al", 0.5526, 0.8201, 0.623], ["Al", 0.2933, 0.0902, 0.3251], ["O", 0.046, 0.1838, 0.6065], ["O", 0.4323, 0.7281, 0.5718], ["O", 0.5938, 0.1711, 0.435], ["O", 0.8076, 0.7649, 0.3009], ["O", 0.3254, 0.6826, 0.4692], ["Ga", 0.7752, 0.5928, 0.4193], ["O", 0.531, 0.6759, 0.6631], ["O", 0.1429, 0.4463, 0.5256], ["O", 0.9643, 0.5706, 0.6659], ["O", 0.0042, 0.915, 0.7392], ["Ga", 0.2499, 0.5667, 0.5812], ["O", 0.9317, 0.4158, 0.7562], ["Ga", 0.2432, 0.7909, 0.7782], ["O", 0.1877, 0.613, 0.8027], ["O", 0.5879, 0.454, 0.3969], ["Ga", 0.8689, 0.5634, 0.7231], ["Al", 0.7567, 0.9901, 0.5203], ["H", 0.3494, 0.966, 0.2129], ["H", 0.8449, 0.7432, 0.2704], ["H", 0.733, 0.2006, 0.2863], ["H", 0.816, 0.0441, 0.2157], ["H", 0.3397, 0.4807, 0.8799], ["H", 0.2834, 0.1928, 0.8935], ["H", 0.0724, 0.138, 0.9345], ["H", 0.8697, 0.8257, 0.8877]]}, "definitions": "The barrier for holes is the channel's valence edge less the insulator's, and that for electrons is the insulator's conduction edge less the channel's. By our own rule, the glass's valence edge passes over one filled level for every 20 anions, which in oxides usually puts it 0.2 to 0.7 eV under the highest, and with nitrogen can put it further. Its conduction edge passes over up to as many empty levels that are spread over fewer than ten atoms.", "run_times": ["r²SCAN and HSE06 on the channel in our DFT code, 2 runs (3 to 12 atoms): 8 to 30 s each on 16 vCPUs (AMD EPYC, Intel Xeon).", "melt, quench and vibrations of the glass with PET-MAD, 6 runs (125 atoms): 1,431 to 3,516 s each on 4 vCPUs (AMD EPYC, Intel Xeon).", "r²SCAN relaxation of the glass in our DFT code, 6 runs (125 atoms): 185 to 654 s each on 16 vCPUs (AMD EPYC, Intel Xeon).", "levels of the glass in our DFT code, once with HSE06 and twice with dielectric-dependent PBE0, 6 runs (125 atoms): 289 to 630 s each on 16 vCPUs (AMD EPYC, Intel Xeon).", "melt and quench of the film with PET-MAD, 16 runs (147 atoms): 2,215 to 3,009 s each on 4 vCPUs (AMD EPYC).", "relaxation of the sheet on the film with PET-MAD and D3, 16 runs (183 atoms): 546 to 911 s each on 4 vCPUs (AMD EPYC).", "r²SCAN+rVV10 relaxation of the stack in our DFT code, 16 runs (183 atoms): 69 to 355 s each on 16 vCPUs (AMD EPYC, Intel Xeon)."]}